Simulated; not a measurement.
{"property": "core-level binding energies and their shifts (XPS)", "surface": "hydroxylated wurtzite ZnO(0001), with 5.6 bridging OH per nm²", "species": "HCOOH (formic acid), adsorbed whole. Its C is bonded to 1 O of the surface; 2 of its O are each bonded to 1 Zn of the surface. It donates 1 hydrogen bond and accepts 1 hydrogen bond. Within the slab 5 Zn–O bonds opened.", "structure_from": "r²SCAN+rVV10 in our DFT code relaxed it, after a search with a learned potential. It's the lowest structure found in which the adsorbate stays whole, but the search also met a lower product of a reaction. In that functional it lies at -1.48 eV from the clean slab and the free adsorbate.", "series": ["Core levels after adsorption of HCOOH on hydroxylated (0001) faces of semiconductors, changing the compound", "Core levels after adsorption of HCOOH on hydroxylated crystalline oxides, changing the oxide"], "slab": "The slab was cut from the bulk crystal, with 4 bilayers, of which the lowest 2 are held. It has one OH for every two top Zn, at places that were sought with the learned potential PET-MAD and ranked in r²SCAN+rVV10. Its back has H on half of the O, which fills its bands. Here its cell has 14 H, 56 O, 48 Zn and C in all, on 1.08 nm², which makes 0.92 of the added species per nm². The slab is undoped, so the field of the crystal's spontaneous polarisation isn't screened by carriers.", "definition": "A binding energy is the energy that takes one electron out of that atom's core shell, with the other electrons relaxed and the nuclei held, as in the main line of an X-ray photoelectron spectrum (XPS). It counts from the clean face's vacuum level, with the substrate's own lines held where they are on the clean face, as spectra are aligned in practice. A measured spectrum counts from the sample's Fermi level, and so lies several eV lower, so it's the distances between the lines here, the substrate's included, that compare with one. A shift is this line less the other, so that a positive one is a higher binding energy. Its initial-state part is the change in the depth of the shell's Kohn–Sham level without a hole, and its final-state part is the rest, which is negative where the hole is better screened. Satellites, multiplets and vibrations are left out.", "method": "Plane-wave PAW DFT in VASP 6.6.1, in r²SCAN, HSE06 and PBEsol, all on that one structure, with a cutoff of 450 eV, real-space projectors, Gaussian smearing of 0.05 eV, the Γ point, and the Coulomb kernel cut off across the vacuum. The PAW files are H, O, Zn and C. Each energy is the difference of two self-consistent total energies, with and without the hole (ΔSCF). The hole is spherical and has no spin, and the rest of the core is frozen. The runs have no spin. The electron leaves the slab. Our own classical correction turns the thin slab, with a hole in every cell, into a thick solid with one hole. It treats the hole as a charge in a layered dielectric (after Komsa and Pasquarello, Phys. Rev. Lett. 110, 095505, 2013), whose permittivity is the slab's own answer to a field in r²SCAN. With a hole the bands' fillings are held, with few or no empty bands, so VASP's warnings of too few bands and of their order are expected. The energy is minimised until a step gains under 3 meV, or for at most 16 steps (twice, if those still gain over 30), in PBEsol from the ground state's orbitals, and then in each other functional from the last one's. That aims at the state which grows out of the ground state, though where the hole pulls an empty level down, electrons can drift into it. Charges are Bader's, from critic2, and count the hole's own. They're only a rough guide to a shift, since a hole makes its atom's basin swell, and the border between two atoms of one element moves easily. So a species' gain of Bader electrons overstates what the hole draws from the slab, most of all where its atom is bonded to the surface. A bond here is a distance within about 0.4 Å of the sum of two covalent radii.", "scale": "The calculation gives only differences, so each functional is made to match one measured line of each element, which no shift depends on: O 1s at 539.9 eV in H2O gas (as given by Ozaki et al., 2016); C 1s at 290.84 eV in CH4 gas (as given by Wang and Chong, 2025); Zn 2p3/2 at 1021.8 eV from the Fermi level in zinc (as given by the X-Ray Data Booklet), with HSE06 made to match r²SCAN on ZnMe2 gas instead. ", "known_errors": "Our lab check was on OH, water and small molecules on oxides, half of them on TiO₂. r²SCAN missed 14 measured shifts between two lines of one element in one sample by 0.30 eV on average, or 11% of their mean size (HSE06 by 0.31 eV and PBEsol by 0.29 eV), and by 1.1 at most, and had the right sign in 14 of the 14 of 0.2 eV or more. It missed 4 distances between lines of unlike elements by 0.34 eV on average, or 0.16% (HSE06 by 0.26 eV and PBEsol by 0.53 eV), and by 0.5 at most. That met our own marks. The scale of Zn is set in a metallic crystal, and carries over to other materials less well. On such scales r²SCAN's binding energies of gases were off from measurements by -0.1 to +0.1 eV for Sn, -1.2 to -0.3 eV for Ti, -1.1 to -0.3 eV for Cr, +0.3 to +0.4 eV for Fe and +0.2 to +0.9 eV for Co (at most 0.3%), and no other element was tested. A distance between such a line and another element's has that error too, and shifts between like compounds should be surer. On the molecules by which we chose the PAW files, r²SCAN's shifts differed on average from those of all-electron PySCF, whose whole core relaxes, by 0.03 eV for O (2%; 8 molecules; 0.05 eV in the final-state part alone), 0.05 eV for C (1%; 10 molecules; 0.03 eV in the final-state part alone) and 0.14 eV for Zn (6%; 3 molecules; 0.29 eV in the final-state part alone). In tests on a few insulators and semiconductors, a line moved by 0.03 eV on average and 0.16 at most with the holes twice as far apart, at the same coverage (21 holes, in PBEsol); by 0.03 eV on average and 0.10 at most with a thicker slab (9 holes, in PBEsol); by 0.01 eV on average and 0.08 at most with a finer k-mesh (15 holes, in PBEsol); by 0.03 eV on average and 0.13 at most with a cutoff of 600 eV and exact projectors (9 holes, in r²SCAN). Between our thin slabs of one compound, the distance of the substrate's own lines from each other varies by up to about 0.4 eV (0.7 in SrTiO₃). No shift of a surface species from a free molecule was checked against measurements, and such a one also has the error of the face's vacuum level. The lines are for this coverage, and include the field of the species in the other cells. In three PBEsol tests outside metals, a quarter of the coverage moved a line by 0.14 to 0.37 eV, or 14 to 27% of the species' change to the vacuum level. A line also depends on its structure: bonds 0.02 Å shorter moved one molecule's Hf 4f by 0.22 eV.", "not_calculated": "The lines of 1 further sort of atom in or beside the species.", "substrate": {"about": "Its own lines are of a hole on one atom near the clean slab's middle, which is only 5 Å under its outermost atoms, moved by their initial-state shifts to the mean of that element's atoms there.", "doubt": "This polar slab has a field of its own, which tilted the inner levels by about 0.14 eV a bilayer in a PBEsol test of one ending. That lowers the top's lines against the substrate's own by roughly 0.2 eV, which isn't taken out, and can be most of a shift.", "binding_energy_eV": {"Zn 2p3/2": {"r²SCAN": 1024.07, "HSE06": 1024.06, "PBEsol": 1024.09}, "O 1s": {"r²SCAN": 533.28, "HSE06": 533.11, "PBEsol": 533.52}}, "standard_deviation_of_those_atoms'_levels_in_r²SCAN_eV": {"Zn": 0.13, "O": 0.07}, "electronic_permittivity_in_the_slab's_middle_in_r²SCAN": 4.6, "change_of_the_vacuum_level_from_the_clean_face's_in_r²SCAN_eV": 1.0}, "lines": [{"line": "O 1s", "atom": "O1", "which_is": "O in HCOOH, bonded to C, and to Zn of the surface", "atoms_like_it_with_itself": 1, "bond_lengths_ang": {"C": [1.29], "surface Zn": [1.98]}, "hydrogen_bonds": ["accepted from O, 2.06 Å from the H"], "height_over_the_clean_face's_outermost_heavy_atom_ang": 0.6, "binding_energy_eV": {"r²SCAN": 534.4, "HSE06": 534.28, "PBEsol": 534.53}, "shifts": [{"from": "the substrate's own line", "eV": {"r²SCAN": 1.12, "HSE06": 1.16, "PBEsol": 1.0}, "initial-state_part_in_r²SCAN_eV": -0.19, "final-state_part_in_r²SCAN_eV": 1.31}, {"from": "free HCOOH's O bonded to C", "eV": {"r²SCAN": -4.48, "HSE06": -4.6, "PBEsol": -4.44}, "initial-state_part_in_r²SCAN_eV": -2.37, "final-state_part_in_r²SCAN_eV": -2.11}], "in_r²SCAN": {"bader_charge_without_and_with_the_hole_e": [-1.29, -0.73], "species'_gain_of_bader_electrons_with_the_hole": 0.32, "correction_for_the_hole's_images_already_included_eV": 3.05}}, {"line": "C 1s", "atom": "C2", "which_is": "C in HCOOH, bonded to H and 2 O, and to O of the surface", "atoms_like_it_with_itself": 1, "bond_lengths_ang": {"H": [1.1], "O": [1.29, 1.48], "surface O": [1.48]}, "height_over_the_clean_face's_outermost_heavy_atom_ang": 1.1, "binding_energy_eV": {"r²SCAN": 292.36, "HSE06": 292.51, "PBEsol": 292.24}, "shifts": [{"from": "free HCOOH's C bonded to H and 2 O", "eV": {"r²SCAN": -3.37, "HSE06": -3.4, "PBEsol": -3.34}, "initial-state_part_in_r²SCAN_eV": -1.14, "final-state_part_in_r²SCAN_eV": -2.23}], "in_r²SCAN": {"bader_charge_without_and_with_the_hole_e": [1.59, 0.46], "species'_gain_of_bader_electrons_with_the_hole": 0.63, "correction_for_the_hole's_images_already_included_eV": 3.13}}, {"line": "O 1s", "atom": "O3", "which_is": "O in HCOOH, bonded to H and C, and to Zn of the surface", "atoms_like_it_with_itself": 1, "bond_lengths_ang": {"H": [1.0], "C": [1.48], "surface Zn": [2.05]}, "hydrogen_bonds": ["donated to O, 1.67 Å from the H"], "height_over_the_clean_face's_outermost_heavy_atom_ang": 0.6, "binding_energy_eV": {"r²SCAN": 535.82, "HSE06": 535.8, "PBEsol": 535.86}, "shifts": [{"from": "the substrate's own line", "eV": {"r²SCAN": 2.54, "HSE06": 2.69, "PBEsol": 2.33}, "initial-state_part_in_r²SCAN_eV": 1.26, "final-state_part_in_r²SCAN_eV": 1.28}, {"from": "free HCOOH's O bonded to H and C", "eV": {"r²SCAN": -4.94, "HSE06": -4.95, "PBEsol": -4.91}, "initial-state_part_in_r²SCAN_eV": -2.53, "final-state_part_in_r²SCAN_eV": -2.41}], "in_r²SCAN": {"bader_charge_without_and_with_the_hole_e": [-1.21, -0.75], "species'_gain_of_bader_electrons_with_the_hole": 0.33, "correction_for_the_hole's_images_already_included_eV": 3.05}}, {"line": "Zn 2p3/2", "atom": "Zn4", "which_is": "surface Zn bonded to 3 O, and to O of the species", "atoms_like_it_with_itself": 2, "bond_lengths_ang": {"O": [1.98, 1.98, 2.01], "species O": [1.98]}, "height_over_the_clean_face's_outermost_heavy_atom_ang": -1.2, "binding_energy_eV": {"r²SCAN": 1024.3, "HSE06": 1024.33, "PBEsol": 1024.29}, "shifts": [{"from": "the substrate's own line", "eV": {"r²SCAN": 0.23, "HSE06": 0.27, "PBEsol": 0.2}, "initial-state_part_in_r²SCAN_eV": -0.03, "final-state_part_in_r²SCAN_eV": 0.26}], "in_r²SCAN": {"bader_charge_without_and_with_the_hole_e": [1.31, 1.9], "range_of_the_like_atoms'_initial-state_shifts_from_this_one_eV": [0.0, 0.3], "correction_for_the_hole's_images_already_included_eV": 2.82}}, {"line": "O 1s", "atom": "O5", "which_is": "surface O bonded to H and Zn, and to C of the species", "atoms_like_it_with_itself": 1, "bond_lengths_ang": {"H": [1.0], "Zn": [2.06], "species C": [1.48]}, "hydrogen_bonds": ["donated to O, 1.69 Å from the H"], "height_over_the_clean_face's_outermost_heavy_atom_ang": 0.6, "binding_energy_eV": {"r²SCAN": 535.79, "HSE06": 535.77, "PBEsol": 535.82}, "shifts": [{"from": "the substrate's own line", "eV": {"r²SCAN": 2.51, "HSE06": 2.66, "PBEsol": 2.3}, "initial-state_part_in_r²SCAN_eV": 1.24, "final-state_part_in_r²SCAN_eV": 1.27}], "in_r²SCAN": {"bader_charge_without_and_with_the_hole_e": [-1.21, -0.76], "correction_for_the_hole's_images_already_included_eV": 3.05}}, {"line": "Zn 2p3/2", "atom": "Zn6", "which_is": "surface Zn bonded to 4 O", "atoms_like_it_with_itself": 1, "bond_lengths_ang": {"O": [1.96, 1.98, 2.0, 2.1]}, "height_over_the_clean_face's_outermost_heavy_atom_ang": -1.3, "binding_energy_eV": {"r²SCAN": 1024.78, "HSE06": 1024.85, "PBEsol": 1024.72}, "shifts": [{"from": "the substrate's own line", "eV": {"r²SCAN": 0.71, "HSE06": 0.79, "PBEsol": 0.63}, "initial-state_part_in_r²SCAN_eV": 0.49, "final-state_part_in_r²SCAN_eV": 0.22}], "in_r²SCAN": {"bader_charge_without_and_with_the_hole_e": [1.29, 1.85], "correction_for_the_hole's_images_already_included_eV": 2.78}}, {"line": "O 1s", "atom": "O7", "which_is": "surface O bonded to H and Zn", "atoms_like_it_with_itself": 1, "bond_lengths_ang": {"H": [0.96], "Zn": [1.97]}, "hydrogen_bonds": ["accepted from O, 1.69 Å from the H", "accepted from O, 1.67 Å from the H"], "height_over_the_clean_face's_outermost_heavy_atom_ang": 0.6, "binding_energy_eV": {"r²SCAN": 534.69, "HSE06": 534.6, "PBEsol": 534.79}, "shifts": [{"from": "the substrate's own line", "eV": {"r²SCAN": 1.41, "HSE06": 1.49, "PBEsol": 1.27}, "initial-state_part_in_r²SCAN_eV": 0.08, "final-state_part_in_r²SCAN_eV": 1.33}], "in_r²SCAN": {"bader_charge_without_and_with_the_hole_e": [-1.29, -0.78], "correction_for_the_hole's_images_already_included_eV": 3.05}}], "agreement_of_the_functionals": {"shifts_whose_sign_they_agree_on": 9, "shifts_whose_sign_they_disagree_on": 0, "their_mean_span": "0.17 eV, or 7% of the shifts' mean size"}, "clean_face's_top_atoms'_binding_energies_in_r²SCAN_eV": ["O bonded to H and 3 Zn, 0.0 Å deep: 534.63", "Zn bonded to 5 O, 1.1 Å deep: 1024.53", "Zn bonded to 4 O, 1.4 Å deep: 1024.38", "O bonded to 4 Zn, 1.7 Å deep: 533.29", "O bonded to 4 Zn, 2.1 Å deep: 533.06"], "structure": {"about": "In Å, with z along the outward normal. The atoms with lines are numbered, and the rest of the species and the slab's nearest atoms follow.", "cell_ang": [[11.174, 0.0, 0.0], [-5.587, 9.677, 0.0], [0.0, 0.0, 23.0]], "atoms": ["O1 0.00 0.00 0.00", "C2 -0.62 -1.04 0.44", "O3 -0.01 -2.32 0.01", "Zn4 0.33 0.62 -1.85", "O5 -2.03 -1.11 -0.02", "Zn6 5.84 3.70 -1.95", "O7 3.40 5.95 0.00", "H -0.69 -3.03 0.18", "H -0.68 -1.11 1.54", "H 2.99 5.35 0.64", "H -2.32 -2.05 0.16", "O 4.03 3.99 -2.65", "Zn 3.08 5.55 -1.91", "O 1.29 2.29 -2.34", "O 6.94 2.13 -2.43", "O -1.49 0.61 -2.63", "O 6.83 5.38 -2.34", "O 1.35 -0.97 -2.50", "Zn 0.35 -2.57 -2.00", "Zn -2.44 -0.96 -2.03", "H 10.42 1.92 0.05", "O 4.85 2.37 -0.66", "H 4.79 2.48 0.29", "O 10.11 2.68 -0.47", "O -1.50 -2.58 -2.63", "Zn 3.21 2.34 -1.99", "Zn 6.90 2.20 -4.42", "Zn 5.77 0.60 -1.78", "Zn 8.84 2.25 -1.92", "O 5.95 3.82 -5.09", "Zn 1.27 2.27 -4.36", "Zn 6.86 5.43 -4.40", "Zn 4.03 3.90 -4.60"]}, "run_times": ["the ground state of a slab in VASP, in PBEsol and then r²SCAN and then HSE06, with its answer to a field (119 atoms): 1,861 s on 16 vCPUs (Intel Xeon).", "a core hole of a slab in VASP, in PBEsol and then r²SCAN and then HSE06, 7 runs (119 atoms): 1,044 to 1,751 s each on 16 vCPUs (AMD EPYC, Intel Xeon)."]}